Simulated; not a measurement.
{"formula": "MnTi2GeO6", "space_group": "R3", "property": "magnetic ordering temperature, exchange couplings and magnons", "method": {"name": "r²SCAN+U (U = 1.7 eV on Mn and 1.4 eV on Ti) fit to collinear orders' energies, with a classical Monte Carlo", "program": "The DFT code and UppASD 6.0.2", "known_error": "On oxides and fluorides with a U it was mostly too low, and came within a quarter of the measured ordering temperature for 7 of 9 in our first test but only 1 of 11 in a second, where it gave 0.1 to 2 times the measured one, and it was far too high for a ferromagnetic iodide."}, "notes": ["These values belong to the calculated collinear order, which may well not be the real one, and another order would have others.", "The couplings are from the energies of collinear orders, with the relaxed crystal held. 18 runs were made, in cells of up to 40 atoms. The k-meshes have 24 to 49 points.", "The Curie–Weiss temperature is much rougher than an ordering temperature, and can have the wrong sign where couplings compete.", "A coupling's neighbours are the number of such pairs that an atom of its first site has, on average.", "With the same couplings, quantum spins S would have mean-field and Curie–Weiss temperatures (S + 1)/S times as large as these classical ones.", "With a U the couplings and magnons may still be too strong. Classical spins order too low, which can hide that in the temperature.", "The remaining notes are on the crystal's structure and ground state.", "In our tests on oxides, the gap in r²SCAN with a U missed measured ones by 0.5 eV on average, and was about as often too wide as too narrow.", "r²SCAN+U can choose the wrong magnetic order, or give one to a crystal that really has none."], "caution": "Some of these results are doubtful; see the notes after them.", "structure": {"cell": {"a": 5.102, "c": 15.577}, "sites": [["Mn", "3a", 0, 0, 0], ["Ti", "3a", 0, 0, 0.2087], ["Ti", "3a", 0, 0, 0.5208], ["Ge", "3a", 0, 0, 0.7392], ["O", "9b", 0.0104, 0.3666, 0.7883], ["O", "9b", 0.0209, 0.6817, 0.2606]], "relaxed_in": "r²SCAN+U (U = 1.7 eV on Mn and 1.4 eV on Ti)", "starting_structure": "a calculated one, made by putting other elements into a structure from the Materials Project or the Crystallography Open Database and relaxing it with the learned potential PET-OMat"}, "values": {"neel_temperature_K": 1.3, "mean_field_temperature_K": 3.0, "curie_weiss_temperature_K": -5.7, "model_keeps_the_order": null, "magnon_bandwidth_meV": null, "mean_spins_with_what_they_induce_μB": {"Mn": 5.0}, "chief_couplings": [{"pair": "Mn–Mn", "distance_Å": 5.1, "neighbours": 6, "spins": "67% opposed", "J_meV": -0.22}, {"pair": "Mn–Mn", "distance_Å": 5.97, "neighbours": 6, "spins": "33% opposed", "J_meV": 0.03}, {"pair": "Mn–Mn", "distance_Å": 7.85, "neighbours": 6, "spins": "opposed", "J_meV": -0.05}, {"pair": "Mn–Mn", "distance_Å": 8.84, "neighbours": 6, "spins": "67% opposed", "J_meV": 0.0}, {"pair": "Mn–Mn", "distance_Å": 9.37, "neighbours": 12, "spins": "33% opposed", "J_meV": -0.01}]}, "ground_state": {"method": "r²SCAN+U", "program": "dft", "energy_above_hull_meV_per_atom": 142, "magnetic_order": "antiferromagnetic"}, "notes_on_the_results": {"notes": ["They are fitted to E = −Σ J e·e over pairs of unit vectors, so a positive J favours parallel spins. There are 6 couplings, out to 9.4 Å, which take in those of longer bonds. The fit misses the energies by 0.00 meV per spin, where those energies span 1.1 meV per spin.", "All of one atom's couplings add up to: Mn +0.77 meV. In such a sum each counts as positive where it favours this order. In the model, parallel spins lie 1.1 meV per spin above this order, with the structure held.", "Cooled in UppASD, the model ends in a spiral or canted state, under 0.01 meV per spin below this order. That gain is 0.6% of the cooled state's energy. In that state the Mn–Mn pairs at 5.10 Å that are parallel in this order have a mean cosine of −0.92, and the Mn–Mn pairs at 5.10 Å that are opposed in this order have a mean cosine of −0.10. The gain is under twice what the fit misses its own energies by, so it doesn't show which state is really lower.", "In a classical Monte Carlo (UppASD) the cooled state orders at 1.3 K, against 3.0 K in mean field. That state isn't the collinear order that was calculated, but is nearly level with it and has no net moment either, so its temperatures are taken for the crystal's. Couplings that oppose this order cancel 42% of those that favour it. The Monte Carlo's figure is sensitive to errors in that share."]}, "run_times": {"this_property": ["r²SCAN+U single point, 16 runs (spin-polarised): from 14 s (20 atoms, 48 k-points) to 34 s (40 atoms, 24 k-points) on 16 vCPUs (AMD EPYC), summing to 6.5 min.", "r²SCAN+U single point, 2 runs (20 atoms, 49 k-points, spin-polarised): 20 s each on 4 vCPUs (AMD EPYC).", "UppASD, classical Heisenberg Monte Carlo temperature scan with the model's ground state (2 spins and 36 couplings per cell, supercells of some thousands of spins): 6.8 min on 16 vCPUs (AMD EPYC).", "Together these used 3.6 vCPU-hours."]}}